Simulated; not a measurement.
{"formula": "FrYbCl3", "space_group": "Pm-3m", "property": "electric field gradients and quadrupole couplings", "method": {"name": "r²SCAN+rVV10", "program": "dft", "known_error": "In our tests on 74 crystals, 83 quadrupole couplings of various elements lay typically 10% from the measured ones, and within 25% four times in five, though small ones can be far off."}, "notes": ["The gradients are for atoms at rest. Vzz is the tensor's principal value of largest size. A coupling is the size of eQVzz/h, for the isotope's tabulated quadrupole moment Q (Stone, IAEA, INDC(NDS)-0833, 2021).", "Spin–orbit coupling is left out, which can move the gradients at and beside Yb. In our tests it moved some heavy elements' by next to nothing, and Bi's in Bi₂Se₃ by over half.", "The remaining notes are on the crystal's structure and ground state.", "Nearly all the compounds of Fr from which the hull is built are copies of like elements' compounds, so a missing competing phase is likelier than usual.", "r²SCAN binds trivalent Yb too weakly, by about 0.6 eV for each Yb atom beyond its usual error, and divalent YbCl₂ by 0.4, in our tests against measurement.", "r²SCAN puts ytterbium's filled 4f states too high, so the real gap may be much wider than r²SCAN's.", "The ground state's two gaps alone don't show whether spin–orbit coupling has inverted the bands.", "With spin–orbit coupling a gap in r²SCAN+rVV10 is usually too narrow, unless the bands are inverted, so it needn't be nearer the real one than the gap without."], "structure": {"cell": {"a": 5.383}, "sites": [["Fr", "1a", 0, 0, 0], ["Yb", "1b", 0.5, 0.5, 0.5], ["Cl", "3c", 0, 0.5, 0.5]], "relaxed_in": "r²SCAN+rVV10", "starting_structure": "a guess, made by putting other elements into another crystal's structure, with its cell estimated from like compounds, by learned potentials and a fit to DFT's volumes"}, "values": {"sites": {"Fr": {"Vzz_1e21_V_per_m2": 0.0}, "Yb": {"Vzz_1e21_V_per_m2": 0.0}, "Cl": {"Vzz_1e21_V_per_m2": 3.43, "asymmetry": 0.0, "Vzz_axis": "along ⟨100⟩ (towards a neighbouring Yb)", "isotope": "35Cl", "quadrupole_coupling_size_MHz": 6.78, "highest_NQR_line_MHz": 3.39}}}, "ground_state": {"method": "r²SCAN+rVV10", "program": "dft", "energy_above_hull_meV_per_atom": 0, "magnetic_order": "none"}, "notes_on_the_results": {"notes": ["Among the atoms of Cl, Vzz lies along 3 different directions.", "By Löwdin's projections, Cl's p orbital along the axis of Vzz holds 1.80 electrons, and the two across it 1.86 each on average. These counts move charge from anions to cations, so they compare only between sites with like neighbours, and to about 0.03 electron. In our tests an imbalance of under 0.2 electron followed the gradient poorly.", "The remaining notes are on the crystal's structure and ground state.", "The crystal's relaxation began in space group I4/mcm with 10 atoms in the primitive cell, and ended within 0.03 Å of the higher symmetry of space group Pm-3m."]}, "run_times": {"this_property": ["r²SCAN+rVV10 single point with electric field gradients (5 atoms, 256 k-points): 24 s on 4 vCPUs (Intel Xeon).", "r²SCAN+rVV10 single point (5 atoms, 256 k-points): 19 s on 4 vCPUs (Intel Xeon).", "Together these used 2.9 vCPU-minutes."]}}